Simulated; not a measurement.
{"formula": "HfZrS6", "space_group": "Pm", "property": "Seebeck coefficient against doping and temperature", "of": {"carriers": "electrons"}, "method": {"name": "Boltzmann equation at a constant relaxation time, on r²SCAN's bands with spin–orbit coupling and without rVV10", "program": "The DFT code and BoltzTraP2 26.3.1", "known_error": "In our only tests with gaps over 1 eV in r²SCAN, on three oxides and TiCoSb, whose gaps reach 2.2 eV, it fell short of all 14 measured coefficients, typically by a third. Our checks add no k-points between the lines that a note describes, so a value can occasionally be off by several times what they show, above all where many bands cross near an edge, as in a supercell."}, "notes": ["Each mass is that of one parabolic band with as many electrons and the same conductivity or Seebeck coefficient.", "While one sign of carrier conducts, the coefficient depends on how the relaxation time changes with energy, and not on its length. The second set of values has scattering in proportion to the density of states, which in doped crystals missed measurements by more, nearly always falling short, and sometimes had the wrong sign.", "Doping only moves the Fermi level in the static crystal's bands, which is crude at 10²¹ per cm³. Phonon drag and polarons are left out, and whether the crystal can be so doped or so heated isn't calculated.", "The remaining notes are on the crystal's structure and ground state.", "The gap in r²SCAN+rVV10 is typically 20 to 30% too narrow, by our tests."], "caution": "Some of these results are doubtful; see the notes after them.", "values": {"net_doping_per_cm3": [1e+18, 1e+19, 1e+20, 1e+21], "seebeck_coefficient_microvolt_per_K": {"300 K": [-534, -336, -146, -40], "600 K": [-606, -408, -213, -77], "900 K": [-657, -460, -266, -116]}, "seebeck_coefficient_with_scattering_by_density_of_states_microvolt_per_K": {"300 K": [-505, -309, -132, 13], "600 K": [-580, -382, -187, -13], "900 K": [-615, -418, -220, -45]}, "seebeck_coefficient_by_axis_microvolt_per_K": {"best conducting": {"300 K": [-536, -338, -148, -32], "600 K": [-606, -408, -213, -63], "900 K": [-650, -453, -257, -93]}, "second": {"300 K": [-530, -332, -143, -65], "600 K": [-608, -410, -218, -119], "900 K": [-685, -488, -298, -175]}, "third": {"300 K": [-473, -274, -78, -58], "600 K": [-540, -342, -150, -92], "900 K": [-587, -408, -221, -124]}}, "conductivity_over_relaxation_time_1e18_per_ohm_m_s": {"300 K": [0.037, 0.36, 3.6, 30], "600 K": [0.035, 0.35, 3.4, 29], "900 K": [0.033, 0.33, 3.2, 29]}, "conductivity_over_relaxation_time_by_axis_1e18_per_ohm_m_s": {"best conducting": {"300 K": [0.085, 0.85, 8.4, 69], "600 K": [0.082, 0.82, 8.1, 65], "900 K": [0.077, 0.76, 7.5, 61]}, "second": {"300 K": [0.023, 0.23, 2.2, 20], "600 K": [0.021, 0.21, 2.1, 22], "900 K": [0.022, 0.22, 2.2, 24]}, "third": {"300 K": [0.0019, 0.018, 0.12, 0.49], "600 K": [0.0011, 0.01, 0.083, 0.45], "900 K": [0.00076, 0.0075, 0.066, 0.45]}}, "undoped_seebeck_coefficient_microvolt_per_K": {"900 K": -261}, "undoped_seebeck_coefficient_with_scattering_by_density_of_states_microvolt_per_K": {"900 K": -677}, "undoped_seebeck_coefficient_by_axis_microvolt_per_K": {"best conducting": {"900 K": -257}, "second": {"900 K": -460}, "third": {"900 K": 772}}, "undoped_conductivity_over_relaxation_time_1e18_per_ohm_m_s": {"900 K": 0.002}, "undoped_conductivity_over_relaxation_time_by_axis_1e18_per_ohm_m_s": {"best conducting": {"900 K": 0.0046}, "second": {"900 K": 0.0012}, "third": {"900 K": 0.00021}}, "undoped_carriers_of_each_sign_per_cm3": {"900 K": 4e+16}, "fermi_level_above_the_conduction_band_bottom_eV": {"300 K": [-0.1, -0.04, 0.04, 0.29], "600 K": [-0.25, -0.13, 0.01, 0.27], "900 K": [-0.41, -0.23, -0.04, 0.25]}, "conductivity_mass_in_electron_masses": {"300 K": [0.77, 0.77, 0.79, 0.94], "600 K": [0.81, 0.81, 0.82, 0.97], "900 K": [0.86, 0.86, 0.87, 0.99]}, "seebeck_mass_in_electron_masses": {"300 K": [1.4, 1.4, 1.3, 1.3], "600 K": [1.2, 1.2, 1.2, 1.3], "900 K": [1.2, 1.2, 1.2, 1.4]}, "highest_power_factor_over_relaxation_time_1e10_W_per_m_K2_s": {"300 K": 7.7, "600 K": 17, "900 K": 39}, "doping_at_that_power_factor_per_cm3": {"300 K": 9e+19, "600 K": 1e+21, "900 K": 1e+21}, "seebeck_coefficient_at_that_power_factor_microvolt_per_K": {"300 K": -158, "600 K": -77, "900 K": -116}, "with_a_coefficient_of_at_least_100_microvolt_per_K": {"highest_power_factor_over_relaxation_time_1e10_W_per_m_K2_s": {"600 K": 17}, "doping_at_that_power_factor_per_cm3": {"600 K": 2e+20}, "seebeck_coefficient_at_that_power_factor_microvolt_per_K": {"600 K": -158}}, "gap_of_these_bands_eV": 1.42}, "structure": {"cell": {"a": 5.125, "b": 3.616, "c": 9.001, "beta": 97.41}, "sites": [["Hf", "1a", 0, 0, 0], ["Zr", "1b", 0.4303, 0.5, 0.6905], ["S", "1a", 0.1865, 0, 0.516], ["S", "1a", 0.478, 0, 0.9007], ["S", "1a", 0.5898, 0, 0.5132], ["S", "1b", 0.2441, 0.5, 0.1722], ["S", "1b", 0.839, 0.5, 0.175], ["S", "1b", 0.9532, 0.5, 0.7931]], "relaxed_in": "r²SCAN+rVV10", "starting_structure": "a calculated one from the Materials Project"}, "ground_state": {"method": "r²SCAN+rVV10", "program": "dft", "energy_above_hull_meV_per_atom": 0, "magnetic_order": "none"}, "notes_on_the_results": {"notes": ["The bands have a gap of 1.42 eV, against a gap of 1.43 eV without spin–orbit coupling.", "Within 0.3 eV of their bottom, the conduction bands have minima at the zone-boundary point k = (0, 0, 0.5) (one valley) and at the zone-boundary point k = (0.5, 0, 0) (one valley, 0.25 eV higher). Here k is in the reciprocal axes of the conventional cell. Valleys with a barrier of under 15 meV between them count as one. Where two bands cross, the interpolation can make the crossing look like a valley.", "The sums count the calculated bands' states within 1.2 eV of the band edges, with BoltzTraP2's limit on the Fermi function's argument (fd._FD_XMAX) set to 60. For the second set, our script finds the mean squared velocity at each energy in bins of 0.005 meV, on up to eight randomly shifted k-meshes.", "BoltzTraP2 interpolated the bands from 1,584 k-points that symmetry leaves distinct, and misses further points near the edges by about 1 meV. The crystal's lattice planes lie up to 8.9 Å apart, so each k-point near a band edge was put on a line of 16 across the zone, at right angles to those planes. As a check, the sums were repeated with lines of half as many, and with a Fourier series that is smoother from one line to the next, each time with other random shifts. That changes the given tables of Seebeck coefficients and conductivities by 2% or less, with a coefficient's size taken as at least 86 μV/K and at most 500.", "The undoped values hang on the gap, and the coefficient above all on the assumption that electrons and holes have the same relaxation time. At 900 K they hold only for a perfect crystal, since a real one's defects can outnumber so few carriers. At 300 and 600 K so few carriers cross the gap that they aren't given.", "The values without an axis are for grains of all orientations side by side. In so low a symmetry the axes are the conductivity's principal ones, which are found anew at each doping and temperature. It can conduct under 5% as well along the third as it does at best, so the coefficient there is of little use, and a few carriers of the other sign can set it.", "The highest power factor is sought among the dopings of 10¹⁷ to 10²¹ per cm³ that give the coefficient the carriers' own sign, and leave the Fermi level within 0.5 eV of the gap. At 600 and 900 K it is still rising at one of those limits. At 600 K its coefficient is under 100 μV/K in size, so the carriers' own conduction of heat would leave a poor thermoelectric."]}, "run_times": {"this_property": ["r²SCAN single point, 2 runs (8 atoms): 8 s (60 k-points) and 20 s (252 k-points) on 4 vCPUs (AMD EPYC).", "r²SCAN single point with band energies, 3 runs (8 atoms, 60 k-points): from 12 s (bands at 27 k-points) to 24 s (bands at 125 k-points) on 4 vCPUs (AMD EPYC), summing to 49 s.", "r²SCAN+SOC single point with band energies, 3 runs (8 atoms, 60 k-points): from 17 s (bands at 75 k-points) to 27 s (bands at 194 k-points) on 16 vCPUs (AMD EPYC), summing to 67 s.", "r²SCAN+SOC single point with band energies, 5 runs (8 atoms, 60 k-points): from 2.1 min to 4.1 min (both of those: bands at 223 k-points) on 4 vCPUs (Intel Xeon), summing to 18 min.", "BoltzTraP2, band interpolation and Boltzmann transport, 3 runs (8 atoms, 22 bands): from 50 s to 60 s (both of those: 1,584 irreducible k-points) on 4 vCPUs (AMD EPYC), summing to 2.7 min.", "BoltzTraP2, band interpolation and search for valleys (8 atoms, 22 bands, 474 irreducible k-points): 6 s on 4 vCPUs (Intel Xeon).", "Together these used 1.8 vCPU-hours."]}}